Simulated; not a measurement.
{"what": "the Al 2p and O 1s XPS lines at a defect", "defect": "Al in place of Hf", "place": "3.0 Å from the electrode's outer plane at interface 1, in the monoclinic HfO₂", "stack": "monoclinic HfO₂(010) between W(110) electrodes with 5.6 more O per nm²", "series": ["XPS lines: Impurities in place of the oxide's cation at interface 1, in a stack of monoclinic HfO₂(010) between W(110) electrodes with 5.6 more O per nm², by the element", "XPS lines: Al in place of the oxide's cation at the interface, for monoclinic HfO₂ between electrodes, by the electrode"], "model": "The clean cell has 255 atoms and an area of 107 Å², with sides of 10.6 and 10.2 Å. It repeats the electrode and the oxide with no vacuum, so it's a shorted capacitor with two interfaces, whose outer planes of metal are 21.5 Å apart. The electrode is 5 atomic planes of bcc W(110). It's strained by +1.9% and −1.6% in the plane, to fit the oxide, which has r²SCAN's lattice. The oxide has 6 O atoms beyond its formula for each interface. From interface 1 to 2, its planes of 8 cations have 14, 16, 16, 16, 16, 16, 16 and 14 O atoms before, between and after them. The learned potential PET-MAD annealed its faces from 2200 K, with springs that kept the electrode whole and the layers from mixing. r²SCAN took the lowest of 3 such stacks, tried 28 local disturbances on it (none of the last round lowered it by over 0.06 eV), and relaxed its atoms and period. It is one model, and a real interface has many structures.", "method": "XPS binding energies by ΔSCF in VASP 6.6.1, with plane waves to 420 eV and PAW potentials, in the meta-GGA r²SCAN, the meta-GGA LAK and the GGA PBEsol, each self-consistent. A binding energy is the total energy with one core electron taken from one atom, less the ground state's, with the atoms held. The valence electrons relax about the hole. The hole is spherical and has no spin, and the other core electrons are frozen, so there are no multiplets, spin–orbit splittings, satellites or widths. The structures were relaxed beforehand in our DFT code's r²SCAN. The runs have the one k-point (¼, ¼, 0), 0.2 eV of Gaussian smearing and no spin. The electron goes to the Fermi level, so the cell stays neutral. The hole's periodic images are removed by this study's own model of a Gaussian charge between grounded plates, with the oxide's calculated optical permittivity. The metal's electrons screen the hole, partly on its own atom, whose gain is counted in the bands within about 1 eV of the Fermi level. Holes are made only in the metal and within about 5.5 Å of it, since in so small a cell a further one and its images can pull the oxide's conduction band down to the Fermi level. The defect has the lowest form that a search found near its site, from starts that were built by rule or proposed by learned potentials. It's named as it was built, and its bonds show what it became. Only a few of the added and near atoms have a hole. Most near ones were picked for a bond to an added atom or for the largest change of their potential in our DFT code, so they aren't typical. The Fermi level sets its charge. Its own images are removed by that model too, with the static permittivity and a charge that is fitted to the far atoms' levels. The PAW files are Al_GW, Hf_sv_GW, O and W_sv_GW. Where mixing didn't settle, a run went on by direct minimisation, and any error from FEXCP is that first try's.", "known_errors": "Against measurements, this study's HSE06 values (r²SCAN's at metals) were off on average by 0.32 eV (28.4%) in 55 shifts of atoms at interfaces or defects (with the right sign in 50 of the 51 of 0.3 eV or more), 0.33 eV (12.1%) in 16 shifts between layers (with the right sign in 16 of the 16 of 0.3 eV or more) and 0.42 eV (42% of a typical shift of 1 eV) in 38 lines counted from another element's or from a metal's Fermi level. Our marks are 25% with nine right signs in ten for each of the first two groups, and 0.5 eV for the third. By those, the first misses. Without GeO₂'s values, whose miss led us to change Ge's PAW file, the first group was 0.29 eV (26.6%) off, and the first misses. 49 more measured values have no calculated one. A measured peak's assignment to a bonding is itself often inferred, and some were measured on another shell, as Ga's and Ge's 3d. Of the shifts in the first two groups, O's 12 were 0.50 eV (32.1%) off. As a test of the frozen core, HSE06's shifts between gas molecules were set against all-electron ΔSCF in PySCF: Al 2p was, on average over 2 shifts, 0.15 eV (12%) off; O 1s was, on average over 15 shifts, 0.02 eV (1%) off. The oxide's binding energies include this model's interface dipole, and are probably too high: against 18 measurements, such stacks' barriers for electrons in our DFT code's HSE06 were 0.8 eV off on average (25%) with oxidised interfaces and 1.3 eV (42%) with stoichiometric ones, mostly too low. In r²SCAN, in two stacks on Ru, a 4 × 4 mesh of k-points lowered the metal's line by 0.12 to 0.13 eV, which can be most of a metal atom's shift, and six of the oxide's by up to 0.06 eV (6% of a shift of 1 eV). In four stacks, twice the area moved eight of the oxide's lines by −0.07 to +0.12 eV. It raised most those whose hole draws part of an electron into the oxide, as happens where the barrier is low. ", "conventions": "A shift is positive where the binding energy is higher, and counts from a layer's mean line in the clean stack: O 1s from that of the monoclinic HfO₂(010). A mean line is that of the layer's regular inner atoms, with their mean initial state and the mean screening of up to three of them. In the oxide they are those 3 to 5.5 Å from the metal, which screens them more than it would a thick film, and so unevenly that this zero is uncertain by a few tenths of an eV. A shift's initial-state part is that of the core's Kohn–Sham level in the ground state, and its final-state part is the rest, which comes from how the hole is screened. Each binding energy is calculated as a difference from the same line in a gas, and put on an absolute scale by the measured Al 2p at 79.33 eV in Al(C₅H₇O₂)₃ (as given in Schaaf, Lawrence Berkeley Laboratory preprint LBL-4176, 1975, on an old scale that is probably about 0.2 eV low) and O 1s at 539.9 eV in H₂O (as given in Huang, J. Chem. Theory Comput., 20, 7990, 2024). A shift uses no measured value. Bader charges are our DFT code's, in r²SCAN, without the hole. Atoms keep their numbers in the clean stack. A depth counts from the plane that divides two layers, which an interface's own atoms can lie on either side of. Added atoms follow the last. A change is an atom's binding energy with the defect, less its own in the clean stack. Places in Å count from the defect's centre, with z across the layers.", "mean_lines_of_the_clean_stack": [{"line": "O 1s", "layer": "monoclinic HfO₂(010)", "inner_atoms": 32, "of_which_a_hole_counts_in_the_mean": 3, "shift_eV": "the zero", "O 1s binding energy from the Fermi level, eV": {"r²SCAN": 531.06, "LAK": 531.03, "PBEsol": 531.15}, "standard_deviation_of_their_initial_state_shifts_in_PBEsol_eV": 0.31, "part of the line that is screening by the other layers, in the continuum model, eV": -0.27}], "the_same_atoms_in_the_clean_stack": [{"atom": "O83", "place": "1.8 Å into the monoclinic HfO₂(010) from the electrode's outer plane at interface 1", "bonds_angstrom": {"Hf85": 2.087, "W63": 2.165, "Hf91": 2.205, "W62": 2.231}, "bader_charge": -1.32, "O 1s shift, eV": {"r²SCAN": -0.1, "LAK": -0.17, "PBEsol": 0.03}, "parts_of_PBEsol's_shift_eV": {"initial_state": 0.61, "final_state": -0.58}, "O 1s binding energy from the Fermi level, eV": {"r²SCAN": 530.96, "LAK": 530.86, "PBEsol": 531.19}, "its_gain_of_electrons_with_the_hole_in_r²SCAN": -0.02}, {"atom": "O82", "place": "2.0 Å into the monoclinic HfO₂(010) from the electrode's outer plane at interface 1", "bonds_angstrom": {"Hf85": 2.0, "W74": 2.025, "Hf90": 2.092}, "bond_angles_degrees": [110, 110, 130], "bader_charge": -1.29, "O 1s shift, eV": {"r²SCAN": -0.68, "LAK": -0.76, "PBEsol": -0.56}, "parts_of_PBEsol's_shift_eV": {"initial_state": -0.18, "final_state": -0.38}, "O 1s binding energy from the Fermi level, eV": {"r²SCAN": 530.38, "LAK": 530.27, "PBEsol": 530.59}, "its_gain_of_electrons_with_the_hole_in_r²SCAN": -0.04}], "with_the_defect": [{"place": "3.0 Å into the monoclinic HfO₂(010) from the electrode's outer plane at interface 1", "new_bonds_angstrom": {"W69–O78": 2.42, "O82–Al256": 1.89, "O83–Al256": 2.0, "O93–Al256": 1.89, "O97–Al256": 2.0, "O100–Al256": 2.01, "O247–Al256": 1.95}, "atoms_with_a_hole": [{"atom": "Al256", "which": "added", "place": "3.0 Å into the monoclinic HfO₂(010) from the electrode's outer plane at interface 1", "bonds_angstrom": {"O82": 1.885, "O93": 1.889, "O247": 1.955, "O83": 1.997, "O97": 2.0, "O100": 2.005}, "bader_charge": 2.6, "Al 2p binding energy from the Fermi level, eV": {"r²SCAN": 75.2, "LAK": 75.25, "PBEsol": 75.14}, "its_gain_of_electrons_with_the_hole_in_r²SCAN": 0.02}, {"atom": "O83", "which": "bonded to the added Al", "place": "1.8 Å into the monoclinic HfO₂(010) from the electrode's outer plane at interface 1", "bonds_angstrom": {"Al256": 1.997, "W63": 2.119, "Hf91": 2.278, "W62": 2.325}, "bader_charge": -1.38, "O 1s shift, eV": {"r²SCAN": -0.53, "LAK": -0.58, "PBEsol": -0.39}, "parts_of_PBEsol's_shift_eV": {"initial_state": 0.26, "final_state": -0.65}, "O 1s binding energy from the Fermi level, eV": {"r²SCAN": 530.53, "LAK": 530.45, "PBEsol": 530.76}, "its_gain_of_electrons_with_the_hole_in_r²SCAN": -0.02, "change_eV": {"r²SCAN": -0.43, "LAK": -0.41, "PBEsol": -0.43}, "parts_of_PBEsol's_change_eV": {"initial_state": -0.35, "final_state": -0.08}}, {"atom": "O82", "which": "bonded to the added Al", "place": "2.0 Å into the monoclinic HfO₂(010) from the electrode's outer plane at interface 1", "bonds_angstrom": {"Al256": 1.885, "W74": 2.011, "Hf90": 2.086}, "bond_angles_degrees": [106, 122, 124], "bader_charge": -1.38, "O 1s shift, eV": {"r²SCAN": -0.96, "LAK": -1.02, "PBEsol": -0.83}, "parts_of_PBEsol's_shift_eV": {"initial_state": -0.49, "final_state": -0.34}, "O 1s binding energy from the Fermi level, eV": {"r²SCAN": 530.09, "LAK": 530.0, "PBEsol": 530.32}, "its_gain_of_electrons_with_the_hole_in_r²SCAN": -0.02, "change_eV": {"r²SCAN": -0.29, "LAK": -0.27, "PBEsol": -0.27}, "parts_of_PBEsol's_change_eV": {"initial_state": -0.31, "final_state": 0.04}}], "near_atoms_angstrom": {"Al256": [0.0, 0.0, 0.0], "O82": [0.86, -1.35, -0.99], "O93": [-0.11, 1.67, 0.88], "O247": [1.26, 1.12, -0.98], "O83": [-1.56, -0.44, -1.16], "O97": [-1.31, -0.83, 1.27], "O100": [1.22, -0.77, 1.4], "Hf88": [1.59, 2.72, 0.16], "Hf90": [2.38, -2.1, 0.23], "Hf111": [-0.18, -2.22, 2.4], "Hf91": [-2.67, -1.97, 0.13], "W63": [-1.48, 0.76, -2.9], "W74": [0.94, -1.32, -3.0], "W75": [1.2, 1.28, -2.99], "O104": [2.55, 1.73, 1.67], "O95": [0.85, -3.33, 1.03], "O105": [-2.75, 1.69, 1.67]}, "PBEsol's initial-state changes of the near atoms' lines, with no hole, eV": {"O82 1s": -0.31, "O93 1s": -0.15, "O247 1s": -0.24, "O83 1s": -0.35, "O97 1s": -0.13, "O100 1s": -0.16, "Hf88 4f": 0.04, "Hf90 4f": 0.06, "Hf111 4f": -0.1, "Hf91 4f": 0.02, "W63 4f": 0.03, "W74 4f": 0.03, "W75 4f": -0.01, "O104 1s": -0.02, "O95 1s": 0.02, "O105 1s": -0.04}}], "agreement_of_the_functionals_on_the_changes": {"margin": 0.1, "all methods": {"on_each_atom's_sign": {"agree": 2, "disagree": 0}, "on_each_pair's_order": {"agree": 1, "disagree": 0}}, "LAK against r²SCAN": {"on_each_atom's_sign": {"agree": 2, "disagree": 0}, "on_each_pair's_order": {"agree": 1, "disagree": 0}, "mean_difference": 0.02, "mean_absolute_difference_as_percent_of_the_mean_size": 5.6, "mean_absolute_difference_in_changes_between_atoms_as_percent_of_their_mean_size": 0.0}, "PBEsol against r²SCAN": {"on_each_atom's_sign": {"agree": 2, "disagree": 0}, "on_each_pair's_order": {"agree": 1, "disagree": 0}, "mean_difference": 0.01, "mean_absolute_difference_as_percent_of_the_mean_size": 2.8, "mean_absolute_difference_in_changes_between_atoms_as_percent_of_their_mean_size": 14.3}}, "median minutes for one hole on 32 CPUs, with each functional starting from the last one's orbitals": {"PBEsol": 21.3, "r²SCAN": 10.8, "LAK": 17.8}, "run_times": ["single points of the ground state in VASP, in PBEsol, then r²SCAN, then LAK, 2 runs (255 atoms): 2,667 to 2,942 s each on 32 vCPUs (AMD EPYC, Intel Xeon).", "single points with a core hole in VASP, in PBEsol, then r²SCAN, then LAK, 8 runs (255 atoms): 2,312 to 7,271 s each on 32 vCPUs (AMD EPYC)."]}